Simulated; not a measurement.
{"formula": "SbPS4", "space_group": "P2_1/m", "property": "Mössbauer parameters", "of": {"nucleus": "121Sb"}, "method": {"name": "r²SCAN+rVV10", "program": "dft", "known_error": "In our tests its isomer shifts missed 16 measured ones by 0.5 mm/s on average, and its quadrupole couplings missed 83 measured ones of various elements, three of them Sb's, by 10% in the median."}, "notes": ["The parameters are for atoms at rest. Velocities are for the γ ray of 37.13 keV. The coupling is eQVzz, for the ground level's tabulated quadrupole moment Q of −543 mb (Stone, IAEA, INDC(NDS)-0833, 2021).", "The isomer shift is against InSb, from the density at the nucleus by a straight line that is fitted to the measured shifts of 16 sites. In our tests that line put InSb itself at +0.47 mm/s, and not at zero. How well it ranks similar crystals hasn't been tested.", "Spin–orbit coupling is left out, which can move the gradients at and beside Sb. In our tests it moved some heavy elements' by next to nothing, and Bi's in Bi₂Se₃ by over half.", "The remaining notes are on the crystal's structure and ground state.", "The gap in r²SCAN+rVV10 is typically 20 to 30% too narrow, by our tests."], "caution": "The crystal's structure or ground state is in some doubt; see the notes after the results.", "values": {"sites": {"Sb": {"isomer_shift_mm_per_s": -6.13, "quadrupole_coupling_mm_per_s": 7.68, "Vzz_1e21_V_per_m2": -17.5, "asymmetry": 0.25, "Vzz_axis": "at 38° to its shortest bond (to S)"}}}, "structure": {"cell": {"a": 5.763, "b": 8.346, "c": 6.222, "beta": 90.95}, "sites": [["Sb", "2e", 0.0928, 0.25, 0.1986], ["P", "2e", 0.8489, 0.25, 0.6599], ["S", "2e", 0.199, 0.25, 0.5934], ["S", "2e", 0.7021, 0.25, 0.3513], ["S", "4f", 0.2524, 0.5631, 0.158]], "relaxed_in": "r²SCAN+rVV10", "starting_structure": "a calculated one from the Open Quantum Materials Database"}, "ground_state": {"method": "r²SCAN+rVV10", "program": "dft", "energy_above_hull_meV_per_atom": 78, "magnetic_order": "none"}, "notes_on_the_results": {"notes": ["By Löwdin's projections, Sb's valence shell holds 1.86 s and 2.31 p electrons, of which the p orbital along the axis of Vzz holds 0.84 electrons, and the two across it 0.73 each on average. These counts move charge from anions to cations, so they compare only between sites with like neighbours, and to about 0.03 electron. In our tests an imbalance of under 0.2 electron followed the gradient poorly. In a few test crystals an s electron was worth about −19 mm/s of shift, and a p electron +1.", "The remaining notes are on the crystal's structure and ground state.", "Started from a learned potential's guess instead, DFT relaxes the crystal into another form, with space group P2_1/m and 23.96 Å³ per atom, which is 34 meV per atom lower.", "The crystal lies 78 meV per atom above another structure of this formula, a measured one (COD 4101248) in space group P-1."]}, "run_times": {"this_property": ["r²SCAN+rVV10 single point with electric field gradients (12 atoms, 144 k-points): 7 s on 16 vCPUs (AMD EPYC).", "r²SCAN+rVV10 single point (12 atoms, 144 k-points): 9 s on 16 vCPUs (AMD EPYC).", "Together these used 4.3 vCPU-minutes."]}}